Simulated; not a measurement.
{"formula": "KPdUSe3", "space_group": "Cmcm", "property": "band gap", "method": {"name": "HSE06, without phonons or spin–orbit coupling", "program": "dft", "known_error": "We have no test on such magnets, and in our tests on four magnetic dioxides of actinides HSE06 missed the measured gap by 0.3 eV on average."}, "notes": ["Whether the gap is direct is judged in the zone of the magnetic cell, which is twice as large as the crystal's primitive cell and folds its bands.", "Spin–orbit coupling, which is left out, splits a partly filled f shell, and may change this gap markedly.", "The remaining notes are on the crystal's structure and ground state.", "A partly filled 5f shell has several states in r²SCAN, and a calculation can end in one that is up to 0.1 eV per atom above the lowest, with another gap and another ranking of the magnetic orders.", "The ground state's moments on uranium are the spins alone, without the orbital moments that spin–orbit coupling brings. The real moments on uranium, and their order, may be quite different, or they may vanish.", "r²SCAN puts the filled 5f levels of uranium too high and the empty ones too low, so the real gap may be much wider than r²SCAN's.", "r²SCAN+rVV10 can choose the wrong magnetic order, or give one to a crystal that really has none."], "caution": "The crystal's structure or ground state is in some doubt; see the notes after the results.", "structure": {"cell": {"a": 4.1, "b": 14.202, "c": 10.522}, "sites": [["K", "4c", 0, 0.2521, 0.25], ["Pd", "4c", 0, 0.5383, 0.25], ["U", "4a", 0, 0, 0], ["Se", "4c", 0, 0.9325, 0.25], ["Se", "8f", 0, 0.3679, 0.5472]], "relaxed_in": "r²SCAN+rVV10", "starting_structure": "a calculated one from the Open Quantum Materials Database"}, "values": {"band_gap_eV": 0.66, "gap_type": "indirect", "least_direct_gap_eV": 0.96, "band_gap_with_spin_orbit_eV": null}, "ground_state": {"method": "r²SCAN+rVV10", "program": "dft", "energy_above_hull_meV_per_atom": 0, "band_gap_eV": 0.34, "band_gap_with_spin_orbit_eV": 0.29, "magnetic_order": "antiferromagnetic"}, "notes_on_the_results": {"notes": ["HSE06 with spin–orbit coupling isn't set up here for magnets. The change that the coupling makes in r²SCAN+rVV10 would leave a gap of 0.62 eV, but what it does to this partly filled shell there needn't hold in HSE06.", "The remaining notes are on the crystal's structure and ground state.", "The ground state's band edges weren't searched for again with spin–orbit coupling, so its gap with that may be too wide."]}, "run_times": {"this_property": ["HSE06 single point with band energies, 2 runs (24 atoms, 12 k-points, bands at 10 k-points, spin-polarised): 41 to 57 min each on 32 vCPUs (Intel Xeon).", "PBEsol+U single point, with its SCF unconverged (24 atoms, 4 k-points, spin-polarised): 3.1 min on 4 vCPUs (Intel Xeon).", "PBEsol+U single point, 2 runs (24 atoms, 4 k-points, spin-polarised): 6.6 to 8.4 min each on 4 vCPUs (Intel Xeon).", "PBEsol+U search for the lowest filling of the orbitals (24 atoms, 4 k-points, spin-polarised, light settings): 19 min on 4 vCPUs (Intel Xeon).", "Together these used 55 vCPU-hours."]}}